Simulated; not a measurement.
{"formula": "AlH3", "space_group": "Cmcm", "property": "spin–orbit splittings at the band edges", "method": {"name": "r²SCAN with spin–orbit coupling", "program": "dft", "known_error": "In our tests on 11 semiconductors with no atom heavier than tellurium, r²SCAN's split-off energies were typically 5% under the measured ones (in Carrier and Wei, arXiv:cond-mat/0403409), while its gaps are usually too narrow, and its spin splittings have had only one test against measurement (Sakano et al., arXiv:1205.3005)."}, "notes": ["The bands, and so the gap, were made self-consistent with spin–orbit coupling, with no atom moved.", "The crystal has an inversion, which with time reversal keeps every level twofold, so no band's spins are split.", "Coordinates of k are in the reciprocal axes of the conventional cell.", "The remaining notes are on the crystal's structure and ground state.", "The gap in r²SCAN is typically 20 to 30% too narrow, by our tests."], "structure": {"cell": {"a": 6.475, "b": 11.053, "c": 6.55}, "sites": [["Al", "4a", 0, 0, 0], ["Al", "8d", 0.25, 0.25, 0], ["H", "4c", 0, 0.0436, 0.25], ["H", "8f", 0, 0.2858, 0.0554], ["H", "8g", 0.2064, 0.7143, 0.25], ["H", "16h", 0.1907, 0.1024, 0.5499]], "relaxed_in": "r²SCAN", "starting_structure": "a calculated one from the Materials Project"}, "values": {"r²SCAN_gap_without_the_coupling_eV": 3.58, "r²SCAN_gap_with_the_coupling_eV": 3.58, "valence_top_at": "Γ", "conduction_bottom_at": "near k = (0.67, 0, 0.21)", "valence_spin_splitting_meV": 0, "valence_spin_splitting_coefficient_α_eV_Å": 0, "conduction_spin_splitting_meV": 0, "conduction_spin_splitting_coefficient_α_eV_Å": 0}, "measured": ["Measured on AlH3 (R-3c): optical gap 3.72 eV (powder, UV-vis diffuse reflectance absorption edge)."], "ground_state": {"method": "r²SCAN", "program": "dft", "energy_above_hull_meV_per_atom": 0, "magnetic_order": "none"}, "notes_on_the_results": {"notes": ["Without the coupling, neither edge is a threefold level that lies clear of the other bands, so no split-off energy is given."]}, "run_times": {"this_property": ["r²SCAN+SOC single point with band energies (24 atoms, 36 k-points, with a search for the band edges over many further k-points): 8 s on 16 vCPUs (AMD EPYC)."]}}